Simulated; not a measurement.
{"formula": "Sc2FePt3Si4", "space_group": "P-4m2", "property": "orbital make-up of the electronic states", "method": {"name": "r²SCAN, with Löwdin's projections of the states", "program": "our DFT code", "known_error": "In our tests on 61 crystals, our DFT code and VASP agreed within 0.05 eV on a centre and 1 point on a share nine times in ten, but another choice of orbitals often changes a share by 10 to 60% of itself, and typically moves a centre by 0.1 eV, or by 0.3 for an early metal's d and 0.7 for a metal's p."}, "notes": ["Our DFT code projects the states on free atoms' orbitals, made orthogonal by Löwdin's method, and our own script averages over energy, so counts and shares are approximate.", "A shell's centre is the mean energy of the middle 80% of its filled states, over all its element's atoms, and its marks are the means around their 10% and 90% points. Its count includes its share of the bonds, so a formally empty shell has one too.", "Energies are from the Fermi level, and states are counted down to −12 eV, or −17 for Sc 3d and Si 3p. A shell may have gaps between its marks, so its centre is a mean and needn't be a level. Weight in a distant band can pull a mark far out, and the centre too.", "Densities of states are of both spins, and are converged to about 5%, except beside narrow peaks and in dips. Those at the Fermi level are averaged over about 0.1 eV, so beside a steep edge they take in its tail.", "The rest of the states lies in shells that aren't named, such as most elements' outer s, or in no orbital, as between the atoms. Most metals' empty p shells aren't projected on, so their neighbours' counts and shares take in part of that weight.", "The d shell of Sc is wide enough to take in part of the neighbours' states, so its weight in the filled states and at the Fermi level can be too high.", "These states are calculated without spin–orbit coupling, which would split Pt 5d.", "The remaining notes are on the crystal's structure and ground state.", "r²SCAN puts the magnetic metals Cr, Fe and Co too low in energy beside many of their compounds, so one that has been made can seem unstable, most of all where that element is among its competing phases.", "r²SCAN can give a metal moments that are too large, or that the real one lacks, and can choose the wrong order."], "caution": "The crystal's structure or ground state is in some doubt; see the notes after the results.", "structure": {"cell": {"a": 3.885, "c": 10.462}, "sites": [["Sc", "2g", 0, 0.5, 0.2336], ["Fe", "1a", 0, 0, 0], ["Pt", "1b", 0.5, 0.5, 0], ["Pt", "2g", 0, 0.5, 0.6384], ["Si", "1c", 0.5, 0.5, 0.5], ["Si", "1d", 0, 0, 0.5], ["Si", "2g", 0, 0.5, 0.8641]], "relaxed_in": "r²SCAN", "starting_structure": "a calculated one from the Alexandria database"}, "values": {"filled_shells": {"Sc 3d": {"electrons_per_atom": 1.8, "centre_eV": -2.26, "lower_mark_eV": -6.8, "upper_mark_eV": -0.3}, "Fe 3d": {"electrons_per_atom": 6.8, "centre_eV": -2.42, "lower_mark_eV": -4.7, "upper_mark_eV": -0.6}, "Pt 5d": {"electrons_per_atom": 8.9, "centre_eV": -4.85, "lower_mark_eV": -6.9, "upper_mark_eV": -2.4}, "Si 3p": {"electrons_per_atom": 3.0, "centre_eV": -4.35, "lower_mark_eV": -8.0, "upper_mark_eV": -0.9}}, "states_at_the_fermi_level_per_eV_per_atom": 0.46, "mean_states_per_eV_per_atom_in_ranges_from_the_fermi_level": {"−1.5 to 0 eV": 0.53, "−0.3 to 0 eV": 0.42, "0 to 0.3 eV": 0.48, "0 to 1.5 eV": 0.45}, "shares_at_the_fermi_level_percent": {"Sc 3d": 33, "Fe 3d": 26, "Si 3p": 19, "Pt 5d": 11, "the rest": 12}, "states_at_the_fermi_level_per_eV_per_atom_of_its_element": {"Sc 3d": 0.77, "Fe 3d": 1.19, "Pt 5d": 0.17, "Si 3p": 0.22}}, "ground_state": {"method": "r²SCAN", "program": "our DFT code", "energy_above_hull_meV_per_atom": 70, "magnetic_order": "antiferromagnetic"}, "notes_on_the_results": {"notes": ["Within 1.5 eV of the Fermi level the density of states, per eV and atom and averaged over about 0.1 eV, is highest (0.65) at −1.00 eV. Within 1.5 eV of the Fermi level it is lowest (0.33) at +1.20 eV.", "The remaining notes are on the crystal's structure and ground state.", "In its magnetic order, a distortion strains the crystal by up to 1.1% and shifts atoms by up to 0.05 Å, which is averaged out in the structure that is given."]}, "run_times": {"this_property": ["Our DFT code, r²SCAN single point with density of states (20 atoms, 180 k-points, 1,071-point k-mesh for the density of states, spin-polarised): 2.4 min on 16 vCPUs (AMD EPYC)."]}}